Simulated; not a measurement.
{"formula": "CrTi6O12", "space_group": "P-1", "property": "magnetic ground state among collinear orders", "method": {"name": "r²SCAN+U (U = 1 eV on Cr and 1.4 eV on Ti)", "program": "dft", "known_error": "On oxides and halides with a U in our tests, it told rightly whether a magnet has a net moment or is an antiferromagnet in 158 of 184, missed measured ordered moments by 0.3 μB on average, and gave an order to 10 of 11 that really have none. Its competing phases and elements may have used any of our builds. Put on one zero, their energies agreed within 0.13 meV per atom in nine of ten, but about one magnetic run in fifty ended in another state."}, "notes": ["The moments are spins alone, and a site's is that within a sphere whose radius is about 0.4 of its atom's shortest bond.", "A label such as Cr2 counts that element's sites, in the structure's order.", "In our tests on oxides, the gap in r²SCAN with a U missed measured ones by 0.5 eV on average, and was about as often too wide as too narrow.", "With a U, an order of the d orbitals can distort a crystal far more than it really does."], "caution": "Some of these results are doubtful; see the notes after them.", "values": {"magnetic_order": "ferromagnetic", "kind_of_order_is_decided_in_this_method": true, "net_moment_μB_per_formula_unit": 6.0, "magnetisation_T": 0.36, "site_moments_μB": {"Cr2": 2.41, "Cr1": 2.43, "Ti1": 0.65, "Ti2": 0.09, "Ti4": 0.13, "Ti3": 0.69, "Ti5": 0.64, "Ti6": 0.08}, "list_of_orders_from_another_structure_or_filling": [{"order": "parallel spins", "energy_meV_per_magnetic_atom": 0}, {"order": "Cr opposed to Ti (spins opposed in none of the Ti–Ti pairs at 3.17 Å, none at 3.23 Å, all of the Cr–Ti pairs at 3.27 Å, all at 3.60 Å and none of the Ti–Ti pairs at 3.71 Å)", "energy_meV_per_magnetic_atom": 18.5}, {"order": "spins opposed in none of the Ti–Ti pairs at 3.17 Å, 1/9 at 3.23 Å, none of the Cr–Ti pairs at 3.27 Å, 1/10 at 3.60 Å and 1/8 of the Ti–Ti pairs at 3.71 Å", "energy_meV_per_magnetic_atom": 21}, {"order": "spins opposed in all of the Ti–Ti pairs at 3.17 Å, all at 3.23 Å, all of the Cr–Ti pairs at 3.27 Å, half at 3.60 Å and all of the Ti–Ti pairs at 3.71 Å", "energy_meV_per_magnetic_atom": 78}]}, "structure": {"cell": {"a": 5.836, "b": 5.886, "c": 11.752, "alpha": 100.12, "beta": 99.38, "gamma": 100.09}, "sites": [["Cr", "1a", 0, 0, 0], ["Cr", "1b", 0, 0, 0.5], ["Ti", "2i", 0.1309, 0.3077, 0.3034], ["Ti", "2i", 0.1467, 0.3197, 0.8015], ["Ti", "2i", 0.3024, 0.614, 0.0695], ["Ti", "2i", 0.3044, 0.6122, 0.5599], ["Ti", "2i", 0.3827, 0.8596, 0.3506], ["Ti", "2i", 0.4004, 0.854, 0.8341], ["O", "2i", 0.0422, 0.9181, 0.3334], ["O", "2i", 0.0825, 0.8776, 0.8479], ["O", "2i", 0.0841, 0.3217, 0.4706], ["O", "2i", 0.0919, 0.3153, 0.9602], ["O", "2i", 0.173, 0.5803, 0.2154], ["O", "2i", 0.1901, 0.5595, 0.7039], ["O", "2i", 0.3158, 0.9319, 0.5358], ["O", "2i", 0.3195, 0.9572, 0.0645], ["O", "2i", 0.4101, 0.1764, 0.7837], ["O", "2i", 0.4291, 0.1807, 0.2971], ["O", "2i", 0.4319, 0.5909, 0.9074], ["O", "2i", 0.439, 0.5794, 0.4154]], "relaxed_in": "r²SCAN+U (U = 1 eV on Cr and 1.4 eV on Ti)", "starting_structure": "a calculated one from the Alexandria database"}, "ground_state": {"method": "r²SCAN+U", "program": "dft", "energy_above_hull_meV_per_atom": 18}, "notes_on_the_results": {"notes": ["By their coarse meshes of k-points, the list's energies can be several meV off.", "The runs in the list of orders had another structure, spin state or filling of the orbitals than the ground state, so their energies don't measure the coupling of its spins.", "The crystal's relaxation began in space group R-3 with 19 atoms in the primitive cell, and didn't keep that symmetry.", "This is the lowest state found from 16 collinear starts. The list's distances and energies, per magnetic atom, are from rougher runs with fewer k-points, on the structure to which parallel spins first relaxed. With the two compared states relaxed and with the full k-points, the best other state (spins opposed in 1/4 of the Ti–Ti pairs at 3.23 Å, none of Cr–Ti at 3.27 Å, 1/6 at 3.60 Å and half of Ti–Ti at 3.71 Å) lies 3.3 meV per magnetic atom higher. The best other state turns over less often than the simplest orders do, as with two layers up and two down, or unevenly, as with one spin in four. Against parallel spins, the lowest of the simplest lies at +18.5 meV per magnetic atom in the rougher runs. The list leaves out further states, from +30 up. The atoms that count as magnetic here are all of the Cr and half of the Ti.", "Parallel spins gain 54 meV per magnetic atom on leaving the crystal's symmetry, under which the electrons share a degenerate level's orbitals equally. That comes from filling some of those orbitals rather than others, together with the distortion, and mostly from the filling if the atoms hardly move.", "The electrons with a U may settle in several states, and this is the lowest that a search found in this cell. The orbitals with a U have less symmetry than the starting structure, and the atoms were free to follow."]}}